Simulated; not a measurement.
{"material": "amorphous SiO₂/largely crystalline HfO₂ with an oxide layer of 75% In and 25% V", "family": "dipole layers between amorphous silica and largely crystalline hafnia", "design": {"dopant": "In", "codopant": "V", "share": 25}, "added_cations_1e14_per_cm2": {"In": 5.44, "V": 1.81}, "method": "Learned potentials made this structure. NEP89 quenched the two films, and PET-MAD relaxed them, and then, with every mass set to 25 u, melted the middle of the stack at 5000 K, held it at 3200 K for 4.5 ps, cooled it to 1400 K in 9 ps and then to 100 K, and relaxed it. r²SCAN at 500 eV (PAW, Γ point, dipole correction) then relaxed it for up to 12 steps, towards 0.12 eV/Å. Atoms tagged 0 stayed where the potentials put them, and those tagged 2 moved as one body. The undoped stacks' and crystalline oxides' values were calculated beforehand in the DFT code, with the same PAW files. A threshold shift is the vacuum step of a blank, which is the same stack with a layer of HfO₂, less this stack's.", "check_against_measurements": "This method missed its check: for six elements, differences between mean shifts were 0.32 V off, where 0.25 was allowed and predicting no change gives 0.44. That supports a large change's direction, and not its size. The other quantities are unchecked. No measured shift was compared for In. No measured shift was compared for V.", "limits": "There is no silicon channel, gate metal or fixed charge, and the layer was put at the interface by hand. The potentials have no explicit long-range electrostatics. PET-MAD's energies favour large dipoles more than r²SCAN's do, so it probably exaggerates differences between layers. The slab's free faces can set its gap. The melt's height is fixed by an assumed volume for each oxide, which the added thickness mostly repeats.", "note": "This is one small glass. Its step scatters from glass to glass by 0.6 to 1.2 V, depending on the layer, so only the mean of many is a prediction. A state's shares are as the DFT code divides it among the atoms, and another division would give other shares.", "zero_of_the_shifts": "The blank only adds HfO₂ to HfO₂, which should shift nothing, yet its vacuum step lies 0.26 ± 0.05 V from that of the stack with no layer, for an unknown cause. So the zero of these shifts is unsure by about that much, and those from the blank were mostly more negative than the measured ones. This layer's mean shift is negative from the blank and positive from the stack with no layer, so the calculation doesn't show which way it moves a threshold.", "threshold_shift_of_all_cells_V": {"mean": -0.093, "standard_error": 0.066, "cells": 123, "mean_from_the_stack_with_no_layer": 0.174}, "r2SCAN": {"vacuum_step_hafnia_less_silica_eV": -1.481, "slab_gap_eV": 1.494, "highest_filled_state_shares": {"Si": 0.0, "O": 0.95, "Hf": 0.04, "In": 0.01, "V": 0.0}, "lowest_empty_state_shares": {"Si": 0.02, "O": 0.38, "Hf": 0.0, "In": 0.56, "V": 0.04}, "threshold_shift_V": -0.921, "largest_force_left_eV_per_angstrom": 0.075, "dopants": {"In": {"effective_coordination_number": 4.44, "oxygen_bond_angstrom": 2.112, "share_of_its_oxygens_on_Si": 0.45, "share_of_its_oxygens_on_Hf": 0.45}, "V": {"effective_coordination_number": 3.83, "oxygen_bond_angstrom": 1.718, "share_of_its_oxygens_on_Si": 0.0, "share_of_its_oxygens_on_Hf": 0.62}}, "Si_O_Si_bridges": 42, "oxygens_on_one_Si": 12, "O_O_bonds": 0}, "structure_from_the_learned_potentials": {"cell_angstrom": [10.5, 10.5, 29.0], "elements": "Si O O O O O Si Si Si O O Si O O O O Si O Si O O Si Si O O O Si O O Si O O Si Si O Si O Si O O Si Si Si O O O O O Si O O O O O O O O O Si O O O Si O Si O Si O O O Si O Hf Hf Hf O O O O O O O O O O O O Hf Hf Hf O O Hf Hf Hf O Hf Hf O Hf Hf O O O O O Hf O O O Hf Hf O Hf O O O Hf O Hf O O O O O O O O Hf O O O O O O Hf Hf Hf O Hf O O O O O O O In V In O O In O O O O In In O O O V O In O", "tags": "1110001011101001010110000001010001111000110010010101001010110110100101012222112221122111111211222121212111221111211122122111122222122121222111221111111111111111111111", "positions_angstrom": [[9.926, 6.303, 10.849], [9.105, 5.356, 9.754], [4.94, 9.912, 10.104], [1.648, 9.165, 5.496], [3.771, 7.743, 5.118], [7.476, 1.032, 5.758], [0.28, 2.5, 12.495], [8.667, 5.42, 8.172], [6.7, 5.332, 11.273], [1.506, 1.443, 12.123], [6.751, 4.119, 10.169], [5.131, 8.196, 5.905], [0.507, 9.546, 12.498], [7.151, 5.95, 8.052], [3.136, 3.356, 7.061], [9.443, 7.83, 10.532], [9.757, 3.975, 6.149], [7.343, 4.786, 12.675], [4.71, 3.02, 7.033], [4.742, 2.868, 11.241], [2.07, 4.188, 9.277], [0.182, 9.459, 6.112], [2.316, 7.725, 5.814], [6.136, 0.165, 7.781], [9.752, 8.157, 5.774], [8.655, 4.036, 7.338], [6.038, 0.501, 6.221], [2.448, 9.804, 10.875], [9.465, 2.635, 5.344], [1.531, 4.562, 10.748], [4.958, 1.707, 6.095], [1.26, 6.576, 5.395], [10.224, 6.617, 5.959], [3.848, 8.929, 10.719], [9.833, 5.968, 12.404], [5.83, 2.774, 10.018], [8.07, 3.06, 14.827], [5.891, 5.716, 7.063], [1.317, 1.88, 8.362], [0.708, 3.971, 6.866], [6.309, 10.422, 9.368], [4.244, 4.125, 12.16], [0.189, 0.71, 8.521], [9.818, 6.382, 7.531], [7.771, 9.136, 12.204], [0.458, 9.828, 7.687], [9.933, 0.17, 5.396], [6.646, 1.364, 10.073], [9.016, 1.282, 6.112], [0.344, 3.55, 11.233], [6.062, 6.858, 5.889], [0.093, 0.328, 10.092], [9.345, 1.273, 7.733], [4.539, 5.926, 7.954], [3.588, 7.66, 9.767], [2.402, 7.455, 7.424], [4.672, 6.066, 15.544], [9.585, 5.311, 5.221], [1.104, 0.093, 11.328], [2.697, 4.457, 11.854], [4.741, 8.423, 7.475], [4.052, 8.307, 12.203], [8.094, 7.882, 15.455], [5.104, 2.772, 8.577], [7.908, 8.296, 10.853], [5.697, 9.625, 5.398], [1.774, 3.389, 7.932], [1.018, 6.09, 10.546], [5.662, 4.224, 6.463], [7.06, 6.872, 10.894], [3.788, 7.325, 8.231], [7.409, 9.261, 9.625], [4.333, 4.533, 23.442], [7.833, 9.785, 23.461], [6.082, 1.868, 22.346], [7.833, 0.753, 22.068], [2.584, 7.534, 20.077], [7.685, 6.59, 18.367], [6.084, 8.491, 23.83], [4.334, 3.28, 21.858], [7.836, 8.535, 21.875], [0.764, 6.763, 18.177], [2.482, 2.166, 20.302], [6.08, 5.68, 23.875], [6.079, 0.434, 23.882], [4.169, 2.205, 18.291], [5.674, 2.845, 16.143], [2.671, 5.96, 18.127], [4.454, 8.491, 19.72], [5.887, 6.4, 17.239], [6.023, 7.356, 20.282], [4.333, 0.752, 22.06], [9.422, 5.736, 17.59], [0.705, 3.427, 19.805], [4.332, 9.787, 23.458], [0.832, 0.754, 22.061], [0.832, 4.534, 23.448], [7.864, 3.457, 19.751], [4.335, 8.532, 21.874], [5.742, 0.821, 18.253], [7.831, 4.533, 23.446], [10.004, 4.641, 15.978], [2.583, 0.437, 23.878], [6.262, 1.977, 19.955], [6.382, 9.545, 19.006], [9.752, 4.74, 19.451], [2.584, 7.123, 22.355], [9.579, 3.241, 23.821], [9.267, 9.223, 18.535], [6.683, 7.97, 16.249], [4.444, 3.646, 19.66], [0.669, 8.306, 19.62], [9.586, 8.493, 23.831], [7.807, 8.204, 19.607], [1.08, 2.526, 18.026], [10.259, 1.355, 15.905], [7.833, 6.008, 22.062], [9.582, 1.871, 22.35], [4.8, 0.306, 16.411], [9.584, 7.124, 22.356], [2.584, 5.682, 23.876], [4.009, 10.323, 19.165], [9.545, 7.384, 20.317], [9.571, 2.227, 20.236], [2.745, 2.23, 15.499], [2.584, 3.241, 23.813], [0.828, 3.281, 21.864], [9.584, 0.436, 23.882], [2.583, 1.87, 22.344], [7.832, 3.281, 21.861], [8.21, 3.758, 17.787], [9.582, 5.681, 23.876], [0.834, 6.006, 22.062], [2.189, 10.464, 16.849], [0.833, 8.532, 21.874], [0.784, 3.015, 15.954], [0.833, 9.788, 23.457], [6.083, 7.124, 22.354], [6.082, 3.239, 23.815], [2.399, 0.969, 18.69], [8.61, 9.455, 15.125], [9.438, 1.6, 12.534], [4.334, 6.006, 22.057], [2.583, 8.494, 23.828], [7.463, 1.327, 17.254], [4.553, 4.011, 13.734], [6.208, 4.523, 19.922], [3.965, 4.021, 15.814], [3.284, 0.525, 15.725], [9.142, 4.938, 14.006], [1.177, 10.15, 19.404], [4.199, 7.427, 18.01], [6.081, 5.668, 14.124], [3.098, 10.056, 14.349], [0.437, 3.352, 13.869], [7.872, 6.863, 14.196], [5.108, 5.457, 11.704], [9.036, 10.27, 13.27], [9.145, 0.072, 16.99], [4.526, 4.878, 17.943], [2.523, 4.676, 19.631], [7.021, 5.053, 16.097], [7.31, 3.177, 16.286], [9.31, 7.274, 16.314], [2.324, 8.725, 13.1], [2.151, 4.72, 16.602]]}, "structure_after_r2SCAN": {"cell_angstrom": [10.5, 10.5, 29.0], "elements": "Si O O O O O Si Si Si O O Si O O O O Si O Si O O Si Si O O O Si O O Si O O Si Si O Si O Si O O Si Si Si O O O O O Si O O O O O O O O O Si O O O Si O Si O Si O O O Si O Hf Hf Hf O O O O O O O O O O O O Hf Hf Hf O O Hf Hf Hf O Hf Hf O Hf Hf O O O O O Hf O O O Hf Hf O Hf O O O Hf O Hf O O O O O O O O Hf O O O O O O Hf Hf Hf O Hf O O O O O O O In V In O O In O O O O In In O O O V O In O", "tags": "1110001011101001010110000001010001111000110010010101001010110110100101012222112221122111111211222121212111221111211122122111122222122121222111221111111111111111111111", "positions_angstrom": [[9.852, 6.359, 10.83], [9.072, 5.375, 9.75], [4.885, 9.932, 10.121], [1.648, 9.165, 5.496], [3.771, 7.743, 5.118], [7.476, 1.032, 5.758], [0.076, 2.588, 12.394], [8.667, 5.42, 8.172], [6.563, 5.392, 11.196], [1.333, 1.532, 12.128], [6.706, 4.134, 10.156], [5.131, 8.196, 5.905], [0.391, 9.607, 12.498], [7.151, 5.95, 8.052], [3.136, 3.356, 7.061], [9.372, 7.871, 10.475], [9.757, 3.975, 6.149], [7.121, 4.895, 12.641], [4.71, 3.02, 7.033], [4.676, 2.898, 11.219], [2.024, 4.243, 9.25], [0.182, 9.459, 6.112], [2.316, 7.725, 5.814], [6.136, 0.165, 7.781], [9.752, 8.157, 5.774], [8.655, 4.036, 7.338], [6.038, 0.501, 6.221], [2.392, 9.874, 10.914], [9.465, 2.635, 5.344], [1.431, 4.6, 10.702], [4.958, 1.707, 6.095], [1.26, 6.576, 5.395], [10.224, 6.617, 5.959], [3.774, 8.961, 10.731], [9.693, 6.076, 12.388], [5.797, 2.783, 10.028], [7.696, 3.221, 14.748], [5.891, 5.716, 7.063], [1.317, 1.88, 8.362], [0.708, 3.971, 6.866], [6.253, 10.437, 9.371], [4.13, 4.176, 12.077], [0.189, 0.71, 8.521], [9.818, 6.382, 7.531], [7.678, 9.187, 12.126], [0.458, 9.828, 7.687], [9.933, 0.17, 5.396], [6.594, 1.366, 10.103], [9.016, 1.282, 6.112], [0.213, 3.603, 11.118], [6.062, 6.858, 5.889], [0.048, 0.343, 10.083], [9.345, 1.273, 7.733], [4.539, 5.926, 7.954], [3.54, 7.704, 9.755], [2.402, 7.455, 7.424], [4.277, 6.298, 15.368], [9.585, 5.311, 5.221], [1.024, 0.148, 11.35], [2.567, 4.44, 11.826], [4.741, 8.423, 7.475], [3.938, 8.303, 12.216], [7.716, 8.091, 15.32], [5.104, 2.772, 8.577], [7.838, 8.324, 10.796], [5.697, 9.625, 5.398], [1.774, 3.389, 7.932], [0.952, 6.143, 10.569], [5.662, 4.224, 6.463], [6.968, 6.914, 10.813], [3.788, 7.325, 8.231], [7.35, 9.27, 9.561], [3.852, 4.763, 23.299], [7.353, 10.016, 23.317], [5.602, 2.099, 22.202], [7.352, 0.984, 21.925], [2.123, 7.75, 19.936], [7.219, 6.814, 18.23], [5.604, 8.722, 23.687], [3.854, 3.51, 21.714], [7.356, 8.765, 21.732], [0.317, 6.956, 18.046], [1.996, 2.361, 20.157], [5.6, 5.911, 23.732], [5.599, 0.665, 23.738], [3.705, 2.438, 18.145], [5.277, 3.041, 16.104], [2.226, 6.179, 17.985], [3.979, 8.724, 19.574], [5.437, 6.653, 17.099], [5.542, 7.59, 20.132], [3.852, 0.983, 21.917], [8.957, 5.941, 17.47], [0.243, 3.643, 19.67], [3.852, 10.018, 23.314], [0.352, 0.984, 21.918], [0.352, 4.765, 23.305], [7.402, 3.677, 19.626], [3.855, 8.763, 21.731], [5.308, 1.062, 18.124], [7.351, 4.763, 23.303], [9.635, 4.83, 15.88], [2.102, 0.668, 23.735], [5.784, 2.213, 19.827], [5.921, 9.761, 18.837], [9.303, 4.968, 19.338], [2.104, 7.353, 22.212], [9.099, 3.471, 23.678], [8.817, 9.428, 18.418], [6.281, 8.165, 16.069], [3.989, 3.866, 19.519], [0.197, 8.508, 19.48], [9.105, 8.724, 23.688], [7.336, 8.432, 19.478], [0.646, 2.751, 17.886], [9.896, 1.535, 15.788], [7.353, 6.239, 21.919], [9.102, 2.102, 22.206], [4.453, 0.528, 16.272], [9.104, 7.354, 22.213], [2.104, 5.912, 23.732], [3.574, 10.57, 19.032], [9.068, 7.592, 20.172], [9.102, 2.449, 20.092], [2.388, 2.454, 15.346], [2.104, 3.472, 23.67], [0.348, 3.511, 21.721], [9.104, 0.667, 23.739], [2.102, 2.1, 22.201], [7.352, 3.512, 21.717], [7.796, 3.996, 17.672], [9.102, 5.912, 23.733], [0.354, 6.236, 21.918], [1.853, 10.678, 16.679], [0.353, 8.762, 21.731], [0.422, 3.208, 15.835], [0.352, 10.018, 23.313], [5.603, 7.354, 22.211], [5.601, 3.47, 23.672], [1.953, 1.185, 18.536], [8.232, 9.663, 15.022], [9.243, 1.683, 12.389], [3.854, 6.236, 21.914], [2.102, 8.724, 23.685], [7.082, 1.563, 17.197], [4.412, 4.16, 13.661], [5.751, 4.747, 19.785], [3.61, 4.244, 15.688], [2.948, 0.754, 15.565], [8.847, 5.052, 13.907], [0.729, 10.339, 19.194], [3.737, 7.664, 17.855], [5.783, 5.896, 14.01], [2.821, 10.276, 14.188], [0.128, 3.485, 13.752], [7.553, 7.057, 14.064], [4.948, 5.506, 11.536], [8.865, 10.388, 13.196], [8.736, 0.295, 16.881], [4.095, 5.118, 17.806], [2.066, 4.883, 19.477], [6.621, 5.267, 15.986], [6.915, 3.385, 16.189], [8.908, 7.487, 16.212], [2.2, 8.743, 13.093], [1.766, 4.939, 16.443]]}, "run_times": ["melt and quench of 2 cells with the learned potential PET-MAD, 64 runs (166 atoms): 2,128 to 5,548 s each on 4 vCPUs (AMD EPYC, Intel Xeon).", "r²SCAN relaxation, 127 runs (166 atoms): 118 to 1,987 s each on 16 vCPUs (AMD EPYC, Intel Xeon).", "HSE06 single point, 4 runs (166 atoms): 522 to 996 s each on 16 vCPUs (AMD EPYC, Intel Xeon)."]}